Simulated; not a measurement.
{"step": "SiF* → F* + Si*", "face": "CoSi₂(110)", "about": "Part of a network of reactions for the thermal atomic layer deposition of CoSi2 on itself. The slab was cut from the crystal at rev-vdW-DF2's lattice (a = 5.349 Å), and is 7.6 Å thick, with its lowest 60% of atoms held and Co and Si outermost. In rev-vdW-DF2 its surface energy is 16% above that of the lowest face that was tried, (111), at chemical potentials midway between those of the film's equilibria with its two neighbouring solids. In rev-vdW-DF2's tests of this slab with Cl, CO and an adatom, a finer k-mesh than the energies' moved an energy of adsorption by up to 0.03 eV (1.8%), a wider cell (where the site was the same) by 0.02 eV (1.3%), and more held layers by 0.03 eV (1.8%), where the percentages are of those energies' mean size.", "method": "Plane-wave PAW DFT in our DFT code. rev-vdW-DF2 made the structures and vibrations, from starts that learned potentials proposed, and r²SCAN+rVV10, optB88-vdW and RPBE are single points on those structures. optB88-vdW is close kin to rev-vdW-DF2, so their agreement shows little, and RPBE has no dispersion, so it binds large fragments too weakly. A star marks what is adsorbed. Each fragment is alone in its cell on a clean face, where a film that grows is crowded and rough. Energies are electronic, with no zero-point energy unless they say so. The slab is Co30Si60, with its lowest 54 atoms held, in a cell of 1.21 nm² by 25 Å, with a dipole correction. Its k-mesh is 2×2 shifted for structures and 3×3 shifted for energies, which are extrapolated from a Gaussian smearing of 0.2 eV. Each energy had a search for lower electronic states. rev-vdW-DF2's also tested for a magnet, and the other methods have spin only where it found one. Wavenumbers are with the slab held still, so by the reduced mass the stretch of a bond to one of its atoms is too low, by up to about half where that atom is much the lighter. Reactants and products are each at their lowest found, and apart, from runs that aren't among those timed here. Atoms count as bonded within 1.22 times the sum of their covalent radii plus 0.1 Å, and hollows of different stacking aren't told apart.", "search": "The learned potential PET-MAD began 18 scans and 40 guesses with the bonds half made, and refined the lowest, which it also tried at 24 other places. Another learned potential climbed from 32 copies of the lowest tops. DFT tried 3 of the lowest paths, and a lower one may exist. Moves between sites and conformers are taken to be faster than the step. One calculator jumped between all these structures, which is the likely cause of any warning on its trajectory's energy.", "known_errors": ["Against 15 barriers of small molecules on Ru, Rh, Ir and NiAl, derived from measurements (three are those of functionals that match molecular beams, one of them RPBE), the mean absolute error was 0.41 eV (46% of the mean size) in rev-vdW-DF2, 0.50 (55%) in r²SCAN+rVV10, 0.35 (39%) in optB88-vdW and 0.16 (18%) in RPBE. On average rev-vdW-DF2 put the 7 from the gas 0.56 eV (77%) too low, the 5 splittings on the surface 0.29 eV (31%) too low and the 3 recombinations 0.28 eV (22%) too high. In rev-vdW-DF2, 29 differences between them of over 0.2 eV (0.87 on average) were 58% off, and 86% had the right sign. So rev-vdW-DF2 missed our pass mark (0.2 eV and 25%, with differences under 50% off and 85% right in sign). RPBE met it. Trends between faces are barely tested. No measured case had a halogen, a precursor or a large ligand, or was on Mo or a silicide.", "A random 162 steps were searched again on PET-MAD alone, about three times as hard and from another seed. In rev-vdW-DF2 its top was over 0.1 eV lower (about 14% of a typical barrier) in 24, and that much higher in 11. Only 10 of the lower ones were converged saddles that lead to the products, and those were at most 0.5 eV lower.", "As a test of the program alone, VASP made r²SCAN+rVV10 single points on the same structures for 1099 steps of smaller fragments without spin. Its barriers differed from our DFT code's by a mean 0.004 eV (0.6% of their mean size), and by at most 0.03."], "outcome": "The top is a saddle that was converged on DFT's forces, with a negative curvature along its mode. DFT relaxations from its two sides gave the structures before and after it. Those could stop at 0.05 eV/Å, so either may be a shelf and no true minimum.", "top_above_the_reactants_eV": {"rev-vdW-DF2": 1.44, "r²SCAN+rVV10": 1.81, "optB88-vdW": 1.28, "RPBE": 1.68, "range": "0.53 eV, 34% of their mean size (0.53 eV without RPBE)"}, "reaction_energy_eV": {"rev-vdW-DF2": 0.59, "r²SCAN+rVV10": 0.7, "optB88-vdW": 0.44, "RPBE": 0.66, "range": "0.26 eV, 44% of their mean size (0.26 eV without RPBE)", "signs": "agree"}, "rates": {"about": "By transition-state theory, at kT/h over the highest in free energy of the top and the two sides, with no tunnelling, diffusion or count of equivalent paths. Where two fragments meet, a constant is per site, and is to be multiplied by both coverages. The adsorbate's atoms vibrate harmonically on a rigid slab, with imaginary modes and those under 50 cm⁻¹ raised to that, which understates the entropy of what is loosely bound.", "°C": [200, 300, 400], "forward": {"rev-vdW-DF2_zero_point_change_to_the_top_eV": -0.04, "rev-vdW-DF2_prefactor_over_the_top_at_300_°C_per_s": "6.8e+12", "log10_rate_constant_per_s": {"rev-vdW-DF2": [-2.1, 0.5, 2.4], "r²SCAN+rVV10": [-6.1, -2.8, -0.4], "optB88-vdW": [-0.5, 1.9, 3.5], "RPBE": [-4.7, -1.6, 0.6], "range": [5.6, 4.7, 3.9], "range_without_RPBE": [5.6, 4.7, 3.9]}}, "backward": {"rev-vdW-DF2_zero_point_change_to_the_top_eV": -0.03, "rev-vdW-DF2_prefactor_over_the_top_at_300_°C_per_s": "6.2e+12", "log10_rate_constant_per_s": {"rev-vdW-DF2": [4.0, 5.5, 6.6], "r²SCAN+rVV10": [1.2, 3.2, 4.7], "optB88-vdW": [4.0, 5.6, 6.7], "RPBE": [2.2, 4.1, 5.4], "range": [2.8, 2.4, 2.0], "range_without_RPBE": [2.8, 2.4, 2.0]}}}, "in_rev-vdW-DF2": {"apart": {"SiF*": "Si to 2 Co and 4 Si", "F*": "F to 1 Si", "Si*": "Si to 2 Co and 2 Si"}, "along_the_path": {"before": {"eV_against_the_top_on_the_structures_mesh": -1.46, "parting_F1–Si2_Å": 1.62, "bonded": "Si to 2 Co and 4 Si"}, "top": {"eV_against_the_top_on_the_structures_mesh": 0.0, "parting_F1–Si2_Å": 1.85, "bonded": "F to 1 Si; Si to 1 Co and 2 Si"}, "after": {"eV_against_the_top_on_the_structures_mesh": -0.85, "parting_F1–Si2_Å": 4.15, "bonded": "F to 1 Si; Si to 2 Co and 2 Si"}}, "at_the_top": {"bonds_to_the_slab_Å": {"F1–Si(s)": [2.03], "Si2–Co(s)": [2.21], "Si2–Si(s)": [2.57, 2.85]}, "own_bonds_Å": {"F1–Si2": 1.85}, "bader_charge_e": -0.11, "bader_charges_e": {"F1": -0.9, "Si2": 0.79}, "work_function_eV": {"clean": 5.09, "with_it": 5.08}, "d_band_centre_of_the_bonded_atoms_when_clean_eV": -1.17, "largest_move_of_a_slab_atom_Å": 0.21, "wavenumbers_cm-1": "114i 95 131 172 285 405", "structure_Å": "F1 0.00 0.00 1.72; Si2 -1.48 1.10 1.88; Si(s) -0.60 -0.80 -0.05; Co(s) -2.45 0.56 -0.02; Si(s) -1.69 2.87 0.03"}}, "run_times": ["a search for a fragment's poses with the learned potential PET-MAD (92 atoms): 371 s on 16 vCPUs (Intel Xeon).", "a search for a step's saddles with the learned potential PET-MAD (92 atoms): 836 s on 16 vCPUs (AMD EPYC).", "rev-vdW-DF2 search for a saddle and its ends in our DFT code, with the learned potential PET-MAD choosing the steps, 2 runs (92 atoms): 518 to 798 s each on 16 vCPUs (AMD EPYC, Intel Xeon).", "rev-vdW-DF2 relaxation of a slab in our DFT code (90 atoms): 25 s on 16 vCPUs (AMD EPYC).", "rev-vdW-DF2 single point on a slab in our DFT code, with a search for lower electronic states, 3 runs (90 to 92 atoms): 59 to 470 s each on 16 vCPUs (AMD EPYC, Intel Xeon).", "r²SCAN+rVV10 single point on a slab in our DFT code, with a search for lower electronic states, 2 runs (90 to 92 atoms): 108 to 132 s each on 16 vCPUs (AMD EPYC).", "optB88-vdW single point on a slab in our DFT code, with a search for lower electronic states, 2 runs (90 to 92 atoms): 154 to 190 s each on 16 vCPUs (Intel Xeon).", "RPBE single point on a slab in our DFT code, with a search for lower electronic states, 2 runs (90 to 92 atoms): 38 to 55 s each on 16 vCPUs (AMD EPYC).", "searches for saddles and their ends with a learned potential, and not DFT (92 atoms): 34 s on one shared H100.", "rev-vdW-DF2 force constants of an adsorbate by finite differences in our DFT code (92 atoms): 289 s on 16 vCPUs (Intel Xeon)."]}